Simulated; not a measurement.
{"formula": "CdPdNpO6", "space_group": "P-31c", "property": "band gap", "method": {"name": "HSE06, without phonons or spin–orbit coupling", "program": "dft", "known_error": "We have no test on such magnets, and in our tests on four magnetic dioxides of actinides HSE06 missed the measured gap by 0.3 eV on average."}, "notes": ["Spin–orbit coupling, which is left out, splits a partly filled f shell, and may change this gap markedly.", "The remaining notes are on the crystal's structure and ground state.", "A partly filled 5f shell has several states in r²SCAN, and a calculation can end in one that is up to 0.1 eV per atom above the lowest, with another gap and another ranking of the magnetic orders.", "The ground state's moments on neptunium are the spins alone, without the orbital moments that spin–orbit coupling brings. The real moments on neptunium, and their order, may be quite different, or they may vanish.", "r²SCAN puts the filled 5f levels of neptunium too high and the empty ones too low, so the real gap may be much wider than r²SCAN's, as it was by 1.5 to 2 eV in our tests of three dioxides.", "r²SCAN can choose the wrong magnetic order, or give one to a crystal that really has none."], "caution": "The crystal's structure or ground state is in some doubt; see the notes after the results.", "structure": {"cell": {"a": 5.291, "c": 9.763}, "sites": [["Cd", "2b", 0, 0, 0], ["Pd", "2c", "1/3", "2/3", 0.25], ["Np", "2d", "2/3", "1/3", 0.25], ["O", "12i", 0.0086, 0.3573, 0.137]], "relaxed_in": "r²SCAN", "starting_structure": "a calculated one from the Alexandria database"}, "values": {"band_gap_eV": 2.8, "gap_type": "direct", "valence_top_at": "Γ", "conduction_bottom_at": "Γ", "least_direct_gap_eV": 2.8, "band_gap_with_spin_orbit_eV": null}, "ground_state": {"method": "r²SCAN", "program": "dft", "energy_above_hull_meV_per_atom": 51, "band_gap_eV": 1.51, "band_gap_with_spin_orbit_eV": 1.37, "magnetic_order": "antiferromagnetic", "kind_of_order_is_decided_in_this_method": false}, "notes_on_the_results": {"notes": ["HSE06 with spin–orbit coupling isn't set up here for magnets. The change that the coupling makes in r²SCAN would leave a gap of 2.66 eV, but what it does to this partly filled shell there needn't hold in HSE06.", "The remaining notes are on the crystal's structure and ground state.", "The magnetic order is undecided, since the lowest states are too close to rank with confidence."]}, "run_times": {"this_property": ["HSE06 single point with band energies, 2 runs (18 atoms, 48 k-points, bands at 4 k-points, spin-polarised): 4.2 to 15 min each on 16 vCPUs (Intel Xeon).", "PBEsol+U single point, 2 runs (18 atoms, 12 k-points, spin-polarised): 24 to 28 s each on 4 vCPUs (Intel Xeon).", "PBEsol+U search for the lowest filling of the orbitals (18 atoms, 12 k-points, spin-polarised, light settings): 20 s on 4 vCPUs (Intel Xeon).", "Together these used 5.1 vCPU-hours."]}}